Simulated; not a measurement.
{"formula": "TaNbVMo", "space_group": "Imm2", "property": "Bader charges", "method": {"name": "r²SCAN, with Bader's analysis of the density", "program": "our DFT code", "known_error": "In our tests on over 100 crystals, our DFT code's and VASP's mean charges of an element differed by 0.01 e in the median, and by about 0.3 e at most, in perchlorates, where our DFT code's match a calculation with all the electrons."}, "notes": ["A Bader charge is not an oxidation state: in a salt it's usually smaller, and in an alloy it also counts how the atoms share the space.", "Our own script averages the atoms' charges, and gives any maximum of the density on a bond between two like atoms of a non-metal or metalloid to those atoms.", "Electrons between the atoms, as in an electride, count as an atom's unless the density has a maximum there.", "The values leave out spin–orbit coupling."], "caution": "The crystal's structure or ground state is in some doubt; see the notes after the results.", "values": {"mean_charges_e": {"Ta": 0.16, "Nb": 0.22, "V": 0.41, "Mo": -0.79}, "mean_basin_volumes_Å3": {"Ta": 17.4, "Nb": 16.6, "V": 12.5, "Mo": 18.6}}, "structure": {"cell": {"a": 3.18, "b": 4.504, "c": 9.092}, "sites": [["Ta", "2a", 0, 0, 0], ["Nb", "2b", 0, 0.5, 0.2374], ["V", "2b", 0, 0.5, 0.7596], ["Mo", "2a", 0, 0, 0.4935]], "relaxed_in": "r²SCAN", "starting_structure": "a calculated one from the Alexandria database"}, "ground_state": {"method": "r²SCAN", "program": "our DFT code", "energy_above_hull_meV_per_atom": 77, "magnetic_order": "ferromagnetic", "kind_of_order_is_decided_in_this_method": false}, "notes_on_the_results": {"notes": ["The remaining notes are on the crystal's structure and ground state.", "The magnetic order is undecided, since the lowest states are too close to rank with confidence. DFT often gives a metal weak moments that the real one lacks, so this one's may not be real."]}, "run_times": {"this_property": ["Our DFT code, r²SCAN single point with Bader charges (4 atoms, 3,456 k-points, spin-polarised): 75 s on 16 vCPUs (AMD EPYC)."]}}